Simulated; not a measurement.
{"formula": "CsAu3S2", "space_group": "P-3m1", "property": "effective masses", "method": {"name": "r²SCAN+rVV10 without spin–orbit coupling or phonons, as the bare bands' conductivity masses, averaged over each edge's carriers at 300 K", "program": "The DFT code and BoltzTraP2 26.3.1", "known_error": "In our tests against HSE06 with spin–orbit coupling, r²SCAN's mean masses were 8% off for the electrons of 12 semiconductors and 13% off for the holes of nine, which were mostly too light."}, "notes": ["A carrier's mass is the harmonic mean over directions.", "The distance to the next band is the least at one k-point, among the states within 0.1 eV of the edge.", "Spin–orbit coupling on its heavy atoms can change the masses markedly.", "Spin–orbit coupling splits a degenerate valence top, and can make the holes' density-of-states mass lighter.", "The remaining notes are on the crystal's structure and ground state.", "The gap in r²SCAN+rVV10 is typically 20 to 30% too narrow, by our tests.", "With spin–orbit coupling a gap in r²SCAN+rVV10 is usually too narrow, so it needn't be nearer the real one than the gap without."], "caution": "Some of these results are doubtful; see the notes after them.", "structure": {"cell": {"a": 6.218, "c": 4.984}, "sites": [["Cs", "1a", 0, 0, 0], ["Au", "3f", 0.5, 0, 0.5], ["S", "2d", "1/3", "2/3", 0.2021]], "relaxed_in": "r²SCAN+rVV10", "starting_structure": "a measured one from the Crystallography Open Database"}, "values": {"electron_mass_mₑ": 0.37, "electron_masses_by_direction_mₑ": {"in the ab plane": 0.35, "along c": 0.43}, "electron_density_of_states_mass_mₑ": 0.83, "effective_density_of_conduction_states_at_300_K_per_cm3": 1.9e+19, "conduction_bottom_at": "M", "distance_to_the_next_conduction_band_eV": 0.0, "hole_mass_mₑ": 0.58, "hole_masses_by_direction_mₑ": {"in the ab plane": 0.45, "along c": 1.4}, "hole_density_of_states_mass_mₑ": 1.1, "effective_density_of_valence_states_at_300_K_per_cm3": 2.8e+19, "valence_top_at": "A", "distance_to_the_next_valence_band_eV": 0.0}, "ground_state": {"method": "r²SCAN+rVV10", "program": "dft", "energy_above_hull_meV_per_atom": 0, "magnetic_order": "none"}, "notes_on_the_results": {"notes": ["Two bands meet at the valence top.", "With spin–orbit coupling the conduction bottom is at A, so the electrons' masses may differ from these.", "The remaining notes are on the crystal's structure and ground state.", "Learned potentials relaxed some other structures of this formula and put them higher, and DFT didn't calculate them, so one may still be lower."]}, "run_times": {"this_property": ["r²SCAN+rVV10 single point with band energies, 2 runs (6 atoms, 80 k-points): 7 s (bands at 53 k-points) and 7 s (bands at 72 k-points) on 4 vCPUs (AMD EPYC).", "r²SCAN+rVV10 single point with band energies, 4 runs (6 atoms, 80 k-points): from 7 s (bands at 193 k-points) to 8 s (bands at 320 k-points) on 16 vCPUs, summing to 30 s.", "BoltzTraP2, band interpolation and Boltzmann transport (6 atoms, 4 bands, 534 irreducible k-points): 43 s on 4 vCPUs (AMD EPYC).", "Together these used 12 vCPU-minutes."]}}